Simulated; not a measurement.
{"formula": "SrGeN2", "space_group": "C2/c", "property": "lattice thermal conductivity", "of": {"temperature_K": 300}, "method": {"name": "the phonons' Boltzmann equation with three-phonon, four-phonon and isotope scattering, and wave-like tunnelling between branches, on forces from r²SCAN", "program": "The DFT code, phono3py 4.13 and FourPhonon 1.3, with our own scripts for the force constants", "known_error": "In our test of r²SCAN near 300 K on 44 crystals that are bonded in three dimensions, it lay typically 13% above single crystals' measured values and 50% above polycrystals', and one in ten was off by a factor of 2."}, "notes": ["The crystal is taken as perfectly ordered, and any mixing of its elements on one kind of site, as in a solid solution, would usually lower the conductivity, and greatly if their masses differ widely.", "The conductivity is a mean over directions, for the perfect lattice as it is at 0 K, whether or not that survives to this temperature.", "The force constants were fitted to the forces in 70 randomly displaced supercells, with Born charges found by perturbation theory with r²SCAN.", "The strongest bonds set the cubic forces' share, which says little of a loosely held atom.", "The carriers' medians are weighted by the heat that each mode carries, and that of the free path needn't be the product of the other two. These medians follow whichever modes still carry the heat, so more scattering can raise them.", "Branches are counted from the lowest at each wavevector.", "The phonons' mesh has 150 wavevectors, and a listed mode's share of the heat is that of all its equivalent wavevectors together. The modes nearest Γ also stand for the longer waves that the mesh misses, so their shares, and those of the lowest frequencies, depend on the mesh. The four-phonon rates are sampled at random, so the lifetime and share of a mode that is scattered mostly that way can be far off.", "Tunnelling between branches is in the conductivity, and is left out of the shares of the heat and of the medians.", "An element's sites are numbered in the order in which the structure lists them.", "Wavevectors q are in the reciprocal axes of the conventional cell.", "The remaining notes are on the crystal's structure and ground state.", "The gap in r²SCAN is typically 20 to 30% too narrow, by our tests."], "caution": "The crystal's structure or ground state is in some doubt; see the notes after the results.", "structure": {"cell": {"a": 8.771, "b": 8.771, "c": 11.951, "beta": 100.59}, "sites": [["Sr", "8f", 0.0338, 0.1877, 0.3852], ["Sr", "8f", 0.2149, 0.4383, 0.1084], ["Ge", "8f", 0.1009, 0.1883, 0.6584], ["Ge", "8f", 0.1466, 0.4359, 0.8416], ["N", "4e", 0, 0.4404, 0.25], ["N", "4e", 0, 0.9353, 0.25], ["N", "8f", 0.0458, 0.3121, 0.9361], ["N", "8f", 0.2046, 0.0627, 0.5689], ["N", "8f", 0.2476, 0.3119, 0.7504]], "relaxed_in": "r²SCAN", "starting_structure": "a calculated one from the Alexandria database"}, "values": {"conductivity_W_per_m_K": 3.4, "conductivity_by_axis_W_per_m_K": {"a": 4.1, "b": 4.0, "c": 2.2}, "principal_conductivities_W_per_m_K": [2.1, 4.0, 4.1], "isotopically_pure_conductivity_W_per_m_K": 3.5, "conductivity_in_100_nm_grains_W_per_m_K": 2.7, "conductivity_by_axis_within_one_100_nm_grain_W_per_m_K": {"a": 3.2, "b": 3.2, "c": 1.7}, "frequency_below_which_heat_is_carried_in_100_nm_grains_cm-1": {"50%": 90, "90%": 252}, "percent_of_heat_by_the_lowest_three_branches_in_100_nm_grains": 32, "lattice_thermal_diffusivity_mm2_per_s": 1.5, "isochoric_heat_capacity_MJ_per_m3_K": 2.24, "heat_carriers": {"median_free_path_nm": 16, "median_speed_km_per_s": 2.8, "median_lifetime_ps": 6.2, "percent_of_heat_capacity_that_carries_half_the_heat": 0.79}, "frequency_below_which_heat_is_carried_cm-1": {"50%": 72, "90%": 216}, "percent_of_heat_by_frequency_cm-1": {"0 to 50": 37, "50 to 100": 28, "100 to 150": 14, "150 to 200": 8, "200 to 250": 5, "250 to 300": 2, "300 to 350": 3, "over 350": 3}, "percent_of_heat_by_branch": {"1": 19, "2": 18, "3": 7, "4": 1, "5": 1, "6": 1, "7 to 96": 54}, "modes_that_carry_the_most_heat": [{"branch": 2, "at": "q = (1/5, 0, 0)", "equivalent_wavevectors": 2, "frequency_cm-1": 34, "speed_km_per_s": 4.1, "lifetime_ps": 39, "percent_of_heat": 4.5}, {"branch": 3, "at": "q = (0, 1/5, 0)", "equivalent_wavevectors": 2, "frequency_cm-1": 45, "speed_km_per_s": 5.8, "lifetime_ps": 16, "percent_of_heat": 3.7}, {"branch": 2, "at": "q = (0, 1/5, 0)", "equivalent_wavevectors": 2, "frequency_cm-1": 33, "speed_km_per_s": 4.0, "lifetime_ps": 31, "percent_of_heat": 3.5}, {"branch": 9, "at": "q = (0, 0, 1/3)", "equivalent_wavevectors": 2, "frequency_cm-1": 65, "speed_km_per_s": 5.0, "lifetime_ps": 13, "percent_of_heat": 3.0}, {"branch": 1, "at": "q = (1/5, 0, 0)", "equivalent_wavevectors": 2, "frequency_cm-1": 26, "speed_km_per_s": 3.4, "lifetime_ps": 38, "percent_of_heat": 3.0}, {"branch": 1, "at": "q = (1/5, 0, −1/3)", "equivalent_wavevectors": 2, "frequency_cm-1": 42, "speed_km_per_s": 3.6, "lifetime_ps": 27, "percent_of_heat": 2.8}, {"branch": 3, "at": "q = (1/5, 0, 0)", "equivalent_wavevectors": 2, "frequency_cm-1": 46, "speed_km_per_s": 5.8, "lifetime_ps": 11, "percent_of_heat": 2.5}, {"branch": 1, "at": "q = (0, 1/5, 0)", "equivalent_wavevectors": 2, "frequency_cm-1": 24, "speed_km_per_s": 3.2, "lifetime_ps": 36, "percent_of_heat": 2.5}], "heat_capacity_weighted_anharmonic_linewidth_percent_of_frequency": 1.9, "cubic_forces_at_classical_thermal_displacements_percent_of_harmonic": 14, "four_phonon_percent_of_heat_carrying_phonons_scattering": 17, "tunnelling_percent_of_conductivity": 13}, "ground_state": {"method": "r²SCAN", "program": "dft", "energy_above_hull_meV_per_atom": 0, "magnetic_order": "none"}, "notes_on_the_results": {"notes": ["The direction of the lowest principal value lies 1° from the normal to a and b.", "The conductivity would be 25% higher without four-phonon scattering, and 2% lower in the relaxation-time approximation.", "Our own correction for the longest sound waves, which phono3py's mesh samples poorly, gives 15% of the conductivity.", "The grains' walls are taken to scatter every phonon. The conductivity in grains includes 0.44 W/(m K) of tunnelling, which was calculated again with the walls' scattering added to the modes' widths. The values by axis within one grain include tunnelling.", "Tunnelling isn't calculated again for the mean values without four-phonon scattering and with one isotope of each element, but is held at 0.44 W/(m K).", "By the fitted force constants, the lowest optical mode at Γ is 53 cm⁻¹, with 95% of its kinetic energy on Sr (63% on Sr1 and 32% on Sr2); and the lowest mode of the waves that double the cell, at q = (0, 0, 1/2), is 40 cm⁻¹, with 58% of its kinetic energy on Sr (40% on Sr2 and 18% on Sr1), 30% on Ge (15% on Ge2 and 15% on Ge1) and 12% on N. Under 40 cm⁻¹ the fit can be off by tens of cm⁻¹, and can hide a weak instability. A mode can be low because its atoms are heavy, so these shares needn't show which atom is held most loosely.", "A separate calculation of its harmonic spectrum, by frozen waves, found no imaginary mode at its own wavevectors.", "The remaining notes are on the crystal's structure and ground state.", "Learned potentials relaxed some other structures of this formula and put them higher, and DFT didn't calculate them, so one may still be lower."]}, "run_times": {"this_property": ["Drawing of randomly displaced supercells: 3 s on 4 vCPUs (AMD EPYC).", "r²SCAN single point, 74 runs: from 7 s (160 atoms, 1 k-point) to 80 s (160 atoms, 6 k-points) on 16 vCPUs, summing to 27 min.", "r²SCAN DFPT permittivity and Born charges with their ground state (32 atoms, 36 k-points, further k-points of its own for the field's response): 71 s on 16 vCPUs (Intel Xeon).", "phono3py and FourPhonon, phonon Boltzmann transport with three-phonon scattering and randomly sampled four-phonon processes, after a fit of force constants to given forces (32 atoms, 150 three-phonon q-points): 14 min on 16 vCPUs (AMD EPYC).", "Together these used 11 vCPU-hours."]}}